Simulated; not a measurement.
{"formula": "Ca2Fe3B5", "space_group": "C2", "property": "magnetic moments under pressure", "method": {"name": "r²SCAN, from cells of slightly less and more volume with the shape and atoms relaxed, at 0 K", "program": "dft", "known_error": "In our tests of r²SCAN on three strongly magnetic metals, the net moment's fall with pressure was within 12% of the measured one in two of them, but three times too small in YFe₂, and in 29 crystals whose d ln m/d ln V was 1 or more, another meta-GGA found no magnetic order in half, and typically differed by a factor of two in the rest."}, "notes": ["The remaining notes are on the crystal's structure and ground state.", "r²SCAN puts the magnetic metals Cr, Fe and Co too low in energy beside many of their compounds, so one that has been made can seem unstable, most of all where that element is among its competing phases.", "r²SCAN can give a metal moments that are too large, or that the real one lacks, and can choose the wrong order."], "values": {"log_moment_slope_with_log_volume": 4.66, "hydrostatic_bulk_modulus_GPa": 117}, "structure": {"cell": {"a": 10.017, "b": 3.848, "c": 7.539, "beta": 123.82}, "sites": [["Ca", "4c", 0.1674, 0, 0.7599], ["Fe", "2a", 0, 0.2166, 0], ["Fe", "4c", 0.1351, 0.4874, 0.4065], ["B", "2b", 0, 0.4915, 0.5], ["B", "4c", 0.0282, 0.7186, 0.1241], ["B", "4c", 0.1433, 0.0053, 0.3241]], "relaxed_in": "r²SCAN", "starting_structure": "a calculated one from the Alexandria database"}, "ground_state": {"method": "r²SCAN", "program": "dft", "energy_above_hull_meV_per_atom": 130, "magnetic_order": "antiferromagnetic"}, "notes_on_the_results": {"notes": ["With 2% less and more volume (steps of 0.02 in ln V), and the shape and atoms relaxed, in the same magnetic order, the pressure changes by +2.48 and −2.19 GPa, which is a bulk modulus of 117 GPa. Each 1% of volume changes a by 0.45%, b by 0.29% and c by 0.14%, and the angles too.", "The integral of the spin density's size, which is 0.27 μB per atom, changes by −7.09% when squeezed and by +11.54% when stretched, so d ln m/d ln V is 4.66."]}, "run_times": {"this_property": ["r²SCAN relaxation in a fixed cell, 9 runs (20 atoms, 384 k-points, spin-polarised): from 4.0 min to 9.6 min (both of those: 4 steps) on 16 vCPUs (Intel Xeon), summing to 58 min."]}}